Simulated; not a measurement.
{"formula": "BaRh3Pb6", "space_group": "Cmcm", "property": "relaxed structure and formation energy", "method": {"name": "r²SCAN", "program": "our DFT code", "known_error": "On alloys and other crystals with few anions or none in our tests, it missed measured formation enthalpies by 0.05 eV per atom and volumes by 1.5% on average. Its competing phases and elements may have used any of our builds. Put on one zero, their energies agreed within 0.13 meV per atom in nine of ten, but about one magnetic run in fifty ended in another state."}, "notes": ["A learned potential took the relaxation's first steps, and DFT finished it. No distortion of lower symmetry was looked for, except any that an order of spins or orbitals brings, so the crystal may be unstable against one.", "The values with spin–orbit coupling rest on a further run, with no atom moved. All the others leave it out. In our tests on six compounds, our DFT code and VASP differed by 0.01 eV per atom on average in the coupling's effect on the formation energy.", "The hull is built from a list of measured and predicted phases of these elements, in the same method. Most of those were relaxed by a learned potential and then loosely by DFT, which in a few left the potential's cell as it was.", "In our tests the cohesive energies of 22 transition metals missed by 0.4 eV per atom on average, and a compound carries its elements' errors in proportion.", "Without spin–orbit coupling, which lowers free atoms of Tl, Pb, Bi and Po, the cohesive energy is too high.", "The states at the Fermi level are averaged over about 0.1 eV.", "A label such as Rh1 counts that element's sites, in the structure's order.", "The formation energy is relative to bcc Ba, fcc Rh and fcc Pb.", "Our list of phases has no other structure of this formula, so none was compared."], "structure": {"cell": {"a": 8.299, "b": 27.246, "c": 4.561}, "sites": [["Ba", "4c", 0, 0.0903, 0.25], ["Rh", "4c", 0, 0.5375, 0.25], ["Rh", "8g", 0.1897, 0.717, 0.25], ["Pb", "4c", 0, 0.2492, 0.25], ["Pb", "4c", 0, 0.635, 0.25], ["Pb", "8g", 0.199, 0.8278, 0.25], ["Pb", "8g", 0.2012, 0.4546, 0.25]], "relaxed_in": "r²SCAN", "before_relaxation": {"source": "a calculated one from the Materials Project", "space_group": "Cmcm", "cell": {"a": 8.312, "b": 27.315, "c": 4.565}, "sites": [["Ba", "4c", 0, 0.0896, 0.25], ["Rh", "4c", 0, 0.5376, 0.25], ["Rh", "8g", 0.1893, 0.7171, 0.25], ["Pb", "4c", 0, 0.2491, 0.25], ["Pb", "4c", 0, 0.635, 0.25], ["Pb", "8g", 0.199, 0.8279, 0.25], ["Pb", "8g", 0.2009, 0.4547, 0.25]]}}, "values": {"formation_energy_eV_per_atom": -0.334, "energy_above_hull_meV_per_atom": 0, "cohesive_energy_eV_per_atom": 3.86, "band_gap_eV": 0.0, "states_at_fermi_level_per_eV_per_atom": 0.42, "unenhanced_sommerfeld_coefficient_mJ_per_K2_per_mol_of_atoms": 1.0, "density_g_per_cm3": 10.88, "volume_Å3_per_atom": 25.78, "magnetic_order": "none", "formation_energy_with_spin_orbit_eV_per_atom": -0.321, "band_gap_with_spin_orbit_eV": 0.0, "states_at_fermi_level_with_spin_orbit_per_eV_per_atom": 0.42, "dimensions_of_bonding": 3, "is_polar": false, "nearest_neighbours_Å": {"Rh–Pb": 2.65, "Ba–Pb": 3.58}, "neighbours": {"Ba": "13 Pb (8 at 3.58 to 3.59 and 5 at 4.32 to 4.45 Å) and 4 Rh (2 at 4.31 and 2 at 4.39 Å)", "Rh1": "7 Pb (1 at 2.65, 2 at 2.81 and 4 at 2.83 Å) and 2 Rh at 3.06 Å", "Rh2": "7 Pb at 2.72 to 3.02 Å and 3 Rh (2 at 3.07 and 1 at 3.15 Å)", "Pb1": "6 Rh (2 at 2.72 and 4 at 2.92 Å) and 6 Pb (2 at 3.29 and 4 at 3.51 Å)", "Pb2": "3 Rh (1 at 2.65 and 2 at 2.73 Å) and 4 Pb at 3.53 Å", "Pb3": "3 Rh (2 at 2.75 and 1 at 3.02 Å), 7 Pb at 3.29 to 3.55 Å and 2 Ba at 3.59 Å", "Pb4": "3 Rh (1 at 2.81 and 2 at 2.83 Å), 6 Pb at 3.34 to 3.73 Å and 3 Ba (2 at 3.58 and 1 at 4.45 Å)"}, "lowest_mixture_of_other_formulas": [{"formula": "BaRh4Pb6", "space_group": "I-42m", "share_of_atoms": 0.611, "formation_energy_eV_per_atom": -0.314, "structure_is_from": "OQMD"}, {"formula": "Ba3Rh4Pb13", "space_group": "Pm-3n", "share_of_atoms": 0.296, "formation_energy_eV_per_atom": -0.39, "structure_is_by_analogy": true}, {"formula": "RhPb4", "space_group": "P3_121", "share_of_atoms": 0.093, "formation_energy_eV_per_atom": -0.097, "structure_is_by_analogy": true}], "energy_above_that_mixture_meV_per_atom": -17}, "notes_on_the_results": {"notes": ["The relaxed crystal is itself among the listed phases, one from the Materials Project, and the Materials Project or the COD lists a sample in its space group.", "No lower state came from starting with parallel or opposed spins."]}, "run_times": {"relaxation_and_ground_state": ["Our DFT code, r²SCAN single point, 2 runs (20 atoms): 25 s (80 k-points, light settings) and 28 s (18 k-points, spin-polarised) on 4 vCPUs (AMD EPYC).", "Our DFT code, r²SCAN single point, 9 runs (20 atoms): from 14 s to 31 s (both of those: 80 k-points, spin-polarised, light settings) on 16 vCPUs (AMD EPYC), summing to 3.3 min.", "Our DFT code, r²SCAN relaxation (20 atoms, 72 k-points, 5 steps): 20 s on 16 vCPUs (AMD EPYC).", "Our DFT code, r²SCAN single point with band energies (20 atoms, 96 k-points, bands at 105 k-points): 29 s on 16 vCPUs (AMD EPYC).", "Our DFT code, r²SCAN single point with density of states (20 atoms, 56 k-points, 448-point k-mesh for the density of states): 38 s on 16 vCPUs (AMD EPYC).", "Our DFT code, r²SCAN+SOC single point with density of states (20 atoms, 56 k-points, 448-point k-mesh for the density of states): 1.9 min on 16 vCPUs (AMD EPYC).", "Together these used 1.8 vCPU-hours."]}}